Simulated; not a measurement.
{"formula": "Ba4PtSBr2", "space_group": "P2/m", "property": "plasma frequency and Fermi velocity", "method": {"name": "r²SCAN+rVV10", "program": "The DFT code and BoltzTraP2 26.3.1", "known_error": "In our tests on 28 metals, its plasma frequencies missed the measured ones by 13% in the median and were mostly too high, most of all in the magnets Fe and FeSn, at 1.7 and 2.6 times the measured."}, "notes": ["BoltzTraP2 interpolated the bands from 534 irreducible k-points. The sums over the Fermi surface are at 300 K, without spin–orbit coupling. The plasma frequency is Drude's, unscreened. All electrons are taken to have one mean free path λ, which isn't calculated. Correlations that make electrons heavier are left out.", "These are the figures of the magnetic order that is given, and can change much with that order."], "caution": "The crystal's structure or ground state is in some doubt; see the notes after the results.", "structure": {"cell": {"a": 8.07, "b": 4.475, "c": 8.29, "beta": 108.5}, "sites": [["Ba", "2m", 0.2592, 0, 0.7793], ["Ba", "2n", 0.2276, 0.5, 0.2111], ["Pt", "1a", 0, 0, 0], ["S", "1e", 0.5, 0.5, 0], ["Br", "1f", 0, 0.5, 0.5], ["Br", "1g", 0.5, 0, 0.5]], "relaxed_in": "r²SCAN+rVV10", "starting_structure": "a calculated one from the Alexandria database"}, "values": {"plasma_frequency_eV": 1.56, "rms_fermi_velocity_1e5_m_per_s": 2.98, "resistivity_times_mean_free_path_1e-16_ohm_m2": 64.5, "lowest_plasma_frequency_eV": 0.58, "highest_plasma_frequency_eV": 2.39, "resistivity_times_mean_free_path_along_best_axis_1e-16_ohm_m2": 29.0, "resistivity_times_mean_free_path_along_worst_axis_1e-16_ohm_m2": 337, "spin_polarisation_of_current_percent": 38}, "ground_state": {"method": "r²SCAN+rVV10", "program": "dft", "energy_above_hull_meV_per_atom": 31, "magnetic_order": "ferromagnetic", "kind_of_order_is_decided_in_this_method": false}, "notes_on_the_results": {"notes": ["The plasma frequency is 2.39 eV along b, 1.11 along [101] and 0.58 along [10−1], with a root mean square of 1.56.", "The resistivity times λ is 29.0 × 10⁻¹⁶ Ω m² along b, 110 along [101] and 337 along [10−1], with a harmonic mean of 64.5.", "The mean plasma frequency is 1.30 eV for the majority spin and 0.87 eV for the minority spin, which add in squares. In these sums the two spins have 0.27 and 0.10 states per eV and atom, with root-mean-square velocities of 2.89 and 3.23 × 10⁵ m/s. With one relaxation time, the current's spin polarisation is 38%, in favour of the majority spin.", "The remaining notes are on the crystal's structure and ground state.", "The magnetic order is undecided, since the lowest states are too close to rank with confidence. DFT often gives a metal weak moments that the real one lacks, so this one's may not be real."]}, "run_times": {"this_property": ["r²SCAN+rVV10 single point with band energies, 5 runs (8 atoms, 324 k-points, spin-polarised): from 15 s (bands at 215 k-points) to 54 s (bands at 534 k-points) on 16 vCPUs, summing to 3.5 min.", "BoltzTraP2, band interpolation and Boltzmann transport, 3 runs (8 atoms, 7 bands): from 3 s (534 irreducible k-points) to 4 s (215 irreducible k-points) on 4 vCPUs (Intel Xeon), summing to 11 s.", "Together these used 56 vCPU-minutes."]}}